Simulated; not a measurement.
{"formula": "Sc6SbAs2Te3", "space_group": "C2/m", "property": "relaxed structure and formation energy", "method": {"name": "r²SCAN", "program": "dft", "known_error": "On compounds other than oxides and halides in our tests, it missed measured formation enthalpies by 0.06 eV per atom and volumes by 1.6% on average. Its competing phases and elements may have used any of our builds. Put on one zero, their energies agreed within 0.13 meV per atom in nine of ten, but about one magnetic run in fifty ended in another state."}, "notes": ["A learned potential took the relaxation's first steps, and DFT finished it. No distortion of lower symmetry was looked for, except any that an order of spins or orbitals brings, so the crystal may be unstable against one.", "The values with spin–orbit coupling rest on a further run, with no atom moved. All the others leave it out.", "The hull is built from a list of measured and predicted phases of these elements, in the same method. Most of those were relaxed by a learned potential and then loosely by DFT, which in a few left the potential's cell as it was.", "In our tests the cohesive energies of 22 transition metals missed by 0.4 eV per atom on average, and a compound carries its elements' errors in proportion.", "The states at the Fermi level are averaged over about 0.1 eV.", "A label such as Sc1 counts that element's sites, in the structure's order.", "Our list of phases has no other structure of this formula, so none was compared."], "values": {"formation_energy_eV_per_atom": -1.414, "energy_above_hull_meV_per_atom": 41, "cohesive_energy_eV_per_atom": 4.69, "band_gap_eV": 0.0, "states_at_fermi_level_per_eV_per_atom": 0.41, "unenhanced_sommerfeld_coefficient_mJ_per_K2_per_mol_of_atoms": 0.96, "density_g_per_cm3": 5.36, "volume_Å3_per_atom": 23.84, "magnetic_order": "none", "formation_energy_with_spin_orbit_eV_per_atom": -1.409, "band_gap_with_spin_orbit_eV": 0.0, "states_at_fermi_level_with_spin_orbit_per_eV_per_atom": 0.41, "dimensions_of_bonding": 3, "is_polar": false, "nearest_neighbours_Å": {"Sc–As": 2.68, "Sc–Sb": 2.86, "Sc–Te": 2.92}, "neighbours": {"Sc1": "2 As at 2.71 Å, 1 Sb at 2.92 Å, 3 Te (1 at 2.93 and 2 at 3.06 Å) and 1 Sc at 3.65 Å", "Sc2": "3 As (1 at 2.69 and 2 at 2.73 Å), 3 Te (2 at 3.04 and 1 at 3.06 Å) and 3 Sc (1 at 3.65 and 2 at 3.67 Å) [ScAs₃Te₃ octahedron, angles 83 to 95°]", "Sc3": "1 As at 2.68 Å, 2 Sb at 2.86 Å and 3 Te (2 at 2.92 and 1 at 3.05 Å) [ScAsTe₃, with angles of 85, 88, 94 and 178°]", "Sb": "6 Sc (4 at 2.86 and 2 at 2.92 Å) [octahedron, angles 82 to 98°]", "As": "6 Sc at 2.68 to 2.73 Å", "Te1": "6 Sc (4 at 2.92 and 2 at 3.06 Å)", "Te2": "6 Sc at 2.93 to 3.06 Å"}, "lowest_mixture_of_other_formulas": [{"formula": "Sc2AsTe", "space_group": "P6_3/mmc", "share_of_atoms": 0.667, "formation_energy_eV_per_atom": -1.547, "structure_is_by_analogy": true}, {"formula": "Sc2SbTe", "space_group": "P6_3/mmc", "share_of_atoms": 0.333, "formation_energy_eV_per_atom": -1.27, "structure_is_by_analogy": true}], "energy_above_that_mixture_meV_per_atom": 41}, "structure": {"cell": {"a": 17.829, "b": 4.036, "c": 8.201, "beta": 104.12}, "sites": [["Sc", "4i", 0.1685, 0, 0.1172], ["Sc", "4i", 0.1766, 0, 0.5661], ["Sc", "4i", 0.487, 0, 0.7483], ["Sb", "2a", 0, 0, 0], ["As", "4i", 0.3319, 0, 0.6623], ["Te", "2c", 0, 0, 0.5], ["Te", "4i", 0.3367, 0, 0.1654]], "relaxed_in": "r²SCAN", "before_relaxation": {"source": "a calculated one from the Alexandria database", "space_group": "C2/m", "cell": {"a": 17.86, "b": 4.043, "c": 8.204, "beta": 104.08}, "sites": [["Sc", "4i", 0.1691, 0, 0.1161], ["Sc", "4i", 0.1763, 0, 0.5666], ["Sc", "4i", 0.4866, 0, 0.7477], ["Sb", "2a", 0, 0, 0], ["As", "4i", 0.3317, 0, 0.6624], ["Te", "2c", 0, 0, 0.5], ["Te", "4i", 0.3375, 0, 0.1657]]}}, "notes_on_the_results": {"notes": ["Through its 2 As and 3 Te, Sc1 shares edges with 8 Sc, and corners with 9 Sc (Sc–As/Te–Sc 90 to 177°). Through its 3 As and 3 Te, Sc2 shares edges with 12 Sc, and corners with 6 Sc (Sc–As/Te–Sc 174 to 180°). Through its 1 As and 3 Te, Sc3 shares edges with 5 Sc, and corners with 10 Sc (Sc–As/Te–Sc 88 to 180°). That count leaves out Sb.", "The formation energy is relative to hcp Sc (ferromagnetic in r²SCAN, unlike the real metal; the moments lower that metal by about 40 meV per Sc atom), rhombohedral Sb, black As (not its usual form) and trigonal Te.", "No lower state came from starting with parallel spins."]}, "run_times": {"relaxation_and_ground_state": ["The learned potential PET-MAD, first guess at the structure, which DFT may not use (12 atoms): 9 s on 4 vCPUs (Intel Xeon).", "r²SCAN single point, 2 runs (12 atoms): 17 s (36 k-points, spin-polarised) and 20 s (135 k-points, light settings) on 4 vCPUs (AMD EPYC).", "r²SCAN single point, 3 runs (12 atoms): from 6 s (135 k-points, spin-polarised, light settings) to 12 s (288 k-points) on 16 vCPUs (AMD EPYC), summing to 29 s.", "r²SCAN relaxation (12 atoms, 135 k-points, 5 steps): 18 s on 16 vCPUs (AMD EPYC).", "r²SCAN single point with band energies (12 atoms, 160 k-points, bands at 225 k-points): 20 s on 16 vCPUs (AMD EPYC).", "r²SCAN single point with density of states (12 atoms, 80 k-points, 640-point k-mesh for the density of states): 16 s on 16 vCPUs (AMD EPYC).", "r²SCAN+SOC single point with density of states (12 atoms, 80 k-points, 640-point k-mesh for the density of states): 54 s on 16 vCPUs (AMD EPYC).", "Together these used 40 vCPU-minutes."]}}